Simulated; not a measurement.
{"material": "amorphous SiO₂/largely crystalline HfO₂ with an oxide layer of Ac, at 3.6×10¹⁴ cations/cm²", "family": "thinner and thicker dipole layers between amorphous silica and largely crystalline hafnia", "design": {"dopant": "Ac", "codopant": null, "share": 50, "cations": 4}, "added_cations_1e14_per_cm2": {"Ac": 3.63}, "method": "Learned potentials made this structure. NEP89 quenched the two films, and PET-MAD relaxed them, and then, with every mass set to 25 u, melted the middle of the stack at 5000 K, held it at 3200 K for 4.5 ps, cooled it to 1400 K in 9 ps and then to 100 K, and relaxed it. r²SCAN at 500 eV (PAW, Γ point, dipole correction) then relaxed it for up to 12 steps, towards 0.12 eV/Å. Atoms tagged 0 stayed where the potentials put them, and those tagged 2 moved as one body. The undoped stacks' and crystalline oxides' values were calculated beforehand in the DFT code, with the same PAW files. A threshold shift is the vacuum step of a blank, which is the same stack with a layer of HfO₂, less this stack's. The blank's layer has as many cations as this one. What HSE06 adds to the blank is taken from a blank with eight. No cell was tested for whether bonds still join the silica to the hafnia.", "check_against_measurements": "At this dose the method failed its check. With La, Al and Y, mean shifts from the blank were 0.165 V off, where predicting no shift gives 0.166, though the three came out in the measured order. From the stack with no layer, which wasn't the check's zero, they were 0.05 V off. The measured values were interpolated or scaled from other doses, and the other elements and quantities are unchecked at this one. No measured shift was compared for Ac.", "limits": "There is no silicon channel, gate metal or fixed charge, and the layer was put at the interface by hand. The potentials have no explicit long-range electrostatics. PET-MAD's energies favour large dipoles more than r²SCAN's do, so it probably exaggerates differences between layers. The slab's free faces can set its gap. The melt's height is fixed by an assumed volume for each oxide, which the added thickness mostly repeats.", "note": "This is one small glass. Its step scatters from glass to glass by 0.6 to 1.2 V, depending on the layer, so only the mean of many is a prediction. A state's shares are as the DFT code divides it among the atoms, and another division would give other shares.", "zero_of_the_shifts": "The blank only adds HfO₂ to HfO₂, which should shift nothing, yet its vacuum step lies 0.21 ± 0.05 V from that of the stack with no layer, for an unknown cause. So the zero of these shifts is unsure by about that much, and those from the blank were mostly more negative than the measured ones.", "threshold_shift_of_all_cells_V": {"mean": -0.321, "standard_error": 0.074, "cells": 128, "mean_from_the_stack_with_no_layer": -0.108}, "r2SCAN": {"vacuum_step_hafnia_less_silica_eV": 0.877, "slab_gap_eV": 3.115, "highest_filled_state_shares": {"O": 0.95, "Si": 0.0, "Hf": 0.05, "Ac": 0.0}, "lowest_empty_state_shares": {"O": 0.68, "Si": 0.24, "Hf": 0.01, "Ac": 0.07}, "threshold_shift_V": -1.562, "largest_force_left_eV_per_angstrom": 0.09, "dopants": {"Ac": {"effective_coordination_number": 4.76, "oxygen_bond_angstrom": 2.462, "share_of_its_oxygens_on_Si": 0.5, "share_of_its_oxygens_on_Hf": 0.57}}, "Si_O_Si_bridges": 41, "oxygens_on_one_Si": 13, "O_O_bonds": 0}, "structure_from_the_learned_potentials": {"cell_angstrom": [10.5, 10.5, 28.0], "elements": "O O O Si O Si Si Si O O O O O O Si O Si Si O O O O O O Si O Si O O Si Si Si O Si O O O Si Si O O O O O O O O Si O O O Si O Si O O O O O O Si O Si O Si O Si O Si O Si O O O O O O O Hf O O O O O O Hf Hf Hf O Hf O Hf O O Hf O O O O O O O O O O Hf O O Hf O O O O Hf O Hf Hf O O O O Hf O Hf O O Hf O O O Hf Hf O O Hf Hf Hf Hf O Hf Hf O O Hf Ac O O O Ac O Ac O Ac O", "tags": "1010001111111110011110001100010101011111001110111010111000000010011100001121121121221222111112221212112112221122111122222121122111112122222122211111111111", "positions_angstrom": [[7.418, 4.632, 13.524], [4.009, 0.845, 5.682], [10.421, 2.418, 10.114], [4.506, 9.771, 5.796], [3.148, 3.468, 6.149], [2.521, 4.906, 6.745], [3.165, 5.224, 9.734], [9.169, 2.942, 9.206], [3.52, 2.162, 12.625], [1.72, 5.766, 10.21], [6.209, 4.769, 9.304], [4.326, 7.794, 15.489], [3.221, 3.744, 10.462], [5.311, 6.211, 13.448], [2.987, 0.658, 11.79], [4.399, 2.02, 8.041], [7.486, 9.611, 5.988], [4.781, 1.143, 9.367], [8.296, 8.275, 12.56], [3.458, 0.873, 10.26], [5.121, 3.622, 14.281], [7.993, 0.663, 5.846], [10.472, 0.589, 6.231], [8.596, 8.468, 5.574], [5.854, 4.709, 13.2], [7.108, 6.775, 10.813], [9.773, 7.464, 6.129], [3.448, 8.718, 5.085], [9.188, 4.302, 8.259], [5.617, 8.623, 15.973], [3.411, 1.947, 6.744], [8.582, 7.503, 11.18], [0.634, 7.739, 5.24], [0.265, 2.014, 11.668], [2.069, 1.305, 7.402], [1.365, 0.742, 11.825], [1.811, 7.244, 12.469], [4.694, 2.046, 13.985], [2.731, 3.622, 12.016], [8.041, 3.246, 10.334], [2.666, 6.396, 6.037], [0.243, 10.16, 8.627], [8.9, 8.526, 9.923], [6.023, 1.327, 13.451], [9.546, 1.717, 12.632], [9.349, 5.873, 6.057], [5.616, 10.162, 9.504], [1.012, 6.924, 11.114], [0.958, 8.186, 10.08], [8.902, 1.745, 8.125], [5.824, 2.089, 10.127], [9.834, 4.478, 6.77], [4.345, 6.154, 10.407], [6.462, 3.545, 10.361], [1.178, 3.269, 12.189], [1.863, 9.152, 6.925], [10.144, 7.732, 7.706], [6.03, 9.548, 5.215], [9.42, 3.087, 5.965], [0.948, 4.583, 6.919], [9.185, 1.55, 6.525], [3.348, 5.159, 8.102], [5.878, 6.271, 9.843], [7.209, 9.273, 7.551], [2.166, 7.961, 5.811], [6.644, 7.79, 16.927], [10.297, 8.654, 9.048], [5.758, 4.042, 11.729], [1.078, 0.036, 7.287], [4.611, 9.432, 7.394], [5.838, 8.989, 8.349], [5.655, 7.423, 8.737], [5.433, 9.938, 16.952], [0.36, 9.707, 17.259], [1.686, 4.378, 22.862], [3.004, 8.553, 17.885], [5.645, 0.931, 19.146], [4.125, 0.869, 22.912], [9.797, 1.068, 17.495], [0.548, 4.15, 19.208], [1.721, 2.632, 20.906], [5.705, 7.864, 19.312], [1.685, 0.878, 22.859], [6.938, 7.873, 22.863], [1.911, 7.619, 15.12], [5.562, 4.372, 21.389], [0.314, 4.375, 21.387], [8.231, 6.121, 22.487], [6.121, 4.322, 19.144], [7.027, 2.514, 18.745], [6.514, 5.199, 16.518], [3.231, 6.599, 13.928], [9.503, 0.75, 15.548], [4.128, 4.371, 22.913], [5.562, 0.87, 21.39], [9.375, 0.874, 22.915], [3.972, 1.448, 15.275], [1.723, 9.623, 20.905], [8.048, 0.625, 18.367], [9.378, 4.373, 22.912], [0.488, 0.964, 19.242], [3.504, 3.136, 17.748], [9.694, 2.626, 21.097], [0.861, 6.174, 17.286], [8.36, 8.431, 18.783], [8.229, 9.621, 22.488], [9.699, 9.626, 21.099], [4.446, 2.621, 21.099], [6.754, 9.502, 18.738], [0.677, 2.602, 17.117], [6.972, 6.124, 20.904], [9.697, 6.124, 21.094], [9.522, 7.974, 15.771], [2.75, 6.889, 16.921], [8.693, 2.967, 17.723], [1.818, 2.63, 18.799], [8.228, 2.623, 22.49], [4.447, 9.62, 21.097], [6.974, 9.618, 20.906], [6.937, 4.375, 22.86], [1.687, 7.872, 22.856], [4.715, 4.384, 16.639], [1.723, 6.12, 20.9], [10.098, 4.498, 17.366], [6.454, 8.973, 14.632], [4.448, 6.121, 21.097], [0.311, 0.877, 21.389], [8.686, 5.931, 17.936], [9.472, 4.527, 15.452], [5.941, 2.541, 16.986], [9.842, 7.668, 17.781], [1.714, 9.635, 18.834], [9.379, 7.871, 22.909], [0.562, 8.023, 19.301], [0.314, 7.872, 21.384], [5.566, 7.87, 21.39], [2.978, 6.12, 22.485], [2.977, 2.622, 22.488], [4.127, 7.87, 22.913], [6.566, 6.209, 18.452], [2.979, 9.62, 22.487], [6.971, 2.621, 20.907], [6.934, 0.872, 22.86], [4.437, 1.209, 17.306], [8.399, 2.632, 14.545], [3.747, 10.017, 12.565], [3.29, 5.33, 15.512], [3.113, 4.857, 12.888], [6.192, 9.651, 12.494], [9.904, 6.541, 11.351], [7.861, 6.534, 14.945], [2.895, 0.788, 18.472], [0.38, 9.4, 14.694], [4.377, 5.944, 17.824]]}, "structure_after_r2SCAN": {"cell_angstrom": [10.5, 10.5, 28.0], "elements": "O O O Si O Si Si Si O O O O O O Si O Si Si O O O O O O Si O Si O O Si Si Si O Si O O O Si Si O O O O O O O O Si O O O Si O Si O O O O O O Si O Si O Si O Si O Si O Si O O O O O O O Hf O O O O O O Hf Hf Hf O Hf O Hf O O Hf O O O O O O O O O O Hf O O Hf O O O O Hf O Hf Hf O O O O Hf O Hf O O Hf O O O Hf Hf O O Hf Hf Hf Hf O Hf Hf O O Hf Ac O O O Ac O Ac O Ac O", "tags": "1010001111111110011110001100010101011111001110111010111000000010011100001121121121221222111112221212112112221122111122222121122111112122222122211111111111", "positions_angstrom": [[7.465, 4.823, 13.357], [4.009, 0.845, 5.682], [10.448, 2.43, 10.086], [4.506, 9.771, 5.796], [3.148, 3.468, 6.149], [2.521, 4.906, 6.745], [3.148, 5.227, 9.731], [9.183, 2.944, 9.21], [3.537, 2.262, 12.583], [1.704, 5.8, 10.141], [6.179, 4.726, 9.197], [4.507, 7.988, 15.361], [3.166, 3.756, 10.444], [5.317, 6.373, 13.233], [3.034, 0.735, 11.783], [4.399, 2.02, 8.041], [7.486, 9.611, 5.988], [4.775, 1.153, 9.37], [8.274, 8.259, 12.429], [3.434, 0.91, 10.222], [5.151, 3.83, 14.178], [7.993, 0.663, 5.846], [10.472, 0.589, 6.231], [8.596, 8.468, 5.574], [5.901, 4.885, 13.077], [7.163, 6.665, 10.689], [9.773, 7.464, 6.129], [3.448, 8.718, 5.085], [9.188, 4.302, 8.259], [5.789, 8.851, 15.797], [3.411, 1.947, 6.744], [8.572, 7.453, 11.088], [0.634, 7.739, 5.24], [0.256, 2.028, 11.662], [2.069, 1.305, 7.402], [1.405, 0.783, 11.845], [1.81, 7.331, 12.384], [4.752, 2.244, 13.905], [2.685, 3.694, 12.016], [8.03, 3.242, 10.302], [2.666, 6.396, 6.037], [0.243, 10.16, 8.627], [8.87, 8.528, 9.859], [6.099, 1.582, 13.365], [9.496, 1.682, 12.543], [9.349, 5.873, 6.057], [5.616, 10.172, 9.487], [1.009, 6.949, 11.066], [0.959, 8.215, 10.039], [8.902, 1.745, 8.125], [5.822, 2.086, 10.135], [9.834, 4.478, 6.77], [4.352, 6.135, 10.365], [6.454, 3.559, 10.318], [1.14, 3.298, 12.187], [1.863, 9.152, 6.925], [10.144, 7.732, 7.706], [6.03, 9.548, 5.215], [9.42, 3.087, 5.965], [0.948, 4.583, 6.919], [9.185, 1.55, 6.525], [3.348, 5.159, 8.102], [5.878, 6.22, 9.791], [7.209, 9.273, 7.551], [2.166, 7.961, 5.811], [6.846, 8.027, 16.722], [10.283, 8.664, 9.043], [5.75, 4.129, 11.641], [1.078, 0.036, 7.287], [4.611, 9.432, 7.394], [5.838, 8.989, 8.349], [5.655, 7.423, 8.737], [5.64, 10.184, 16.759], [0.578, 9.995, 17.054], [1.894, 4.661, 22.64], [3.222, 8.877, 17.68], [5.853, 1.214, 18.942], [4.333, 1.152, 22.69], [10.005, 1.345, 17.312], [0.733, 4.422, 18.992], [1.929, 2.915, 20.683], [5.919, 8.15, 19.096], [1.893, 1.161, 22.636], [7.146, 8.156, 22.64], [2.099, 7.869, 14.999], [5.771, 4.655, 21.166], [0.522, 4.658, 21.164], [8.439, 6.404, 22.264], [6.33, 4.588, 18.904], [7.234, 2.783, 18.519], [6.696, 5.434, 16.308], [3.305, 6.754, 13.815], [9.665, 1.022, 15.397], [4.336, 4.654, 22.69], [5.77, 1.154, 21.168], [9.584, 1.157, 22.692], [4.038, 1.628, 15.181], [1.931, 9.906, 20.682], [8.267, 0.906, 18.217], [9.586, 4.656, 22.69], [0.688, 1.246, 19.039], [3.741, 3.379, 17.612], [9.902, 2.909, 20.874], [1.056, 6.433, 17.093], [8.565, 8.664, 18.564], [8.437, 9.904, 22.266], [9.907, 9.909, 20.876], [4.654, 2.904, 20.877], [6.99, 9.764, 18.53], [0.895, 2.871, 16.91], [7.181, 6.407, 20.681], [9.905, 6.407, 20.871], [9.724, 8.246, 15.573], [2.969, 7.171, 16.797], [8.88, 3.219, 17.445], [2.018, 2.91, 18.596], [8.436, 2.906, 22.267], [4.656, 9.903, 20.874], [7.182, 9.901, 20.683], [7.145, 4.658, 22.637], [1.895, 8.155, 22.634], [4.907, 4.644, 16.504], [1.932, 6.403, 20.678], [10.314, 4.765, 17.122], [6.6, 9.203, 14.448], [4.656, 6.404, 20.874], [0.52, 1.16, 21.167], [8.89, 6.191, 17.68], [9.651, 4.784, 15.233], [6.152, 2.766, 16.756], [10.06, 7.923, 17.553], [1.906, 9.918, 18.626], [9.587, 8.154, 22.687], [0.777, 8.297, 19.079], [0.523, 8.155, 21.162], [5.774, 8.153, 21.167], [3.187, 6.403, 22.262], [3.186, 2.906, 22.265], [4.336, 8.153, 22.691], [6.794, 6.492, 18.241], [3.187, 9.903, 22.264], [7.179, 2.904, 20.684], [7.143, 1.155, 22.637], [4.64, 1.438, 17.179], [8.38, 2.869, 14.558], [3.868, 10.126, 12.517], [3.424, 5.552, 15.42], [3.057, 4.96, 12.828], [6.404, 9.954, 12.341], [9.91, 6.525, 11.249], [8.076, 6.766, 14.757], [3.098, 1.069, 18.339], [0.608, 9.71, 14.524], [4.588, 6.221, 17.671]]}, "run_times": ["melt and quench of 2 cells with the learned potential PET-MAD, 64 runs (154 atoms): 1,925 to 4,629 s each on 4 vCPUs (AMD EPYC, Intel Xeon).", "r²SCAN relaxation, 128 runs (154 atoms): 229 to 1,231 s each on 16 vCPUs (AMD EPYC, Intel Xeon).", "HSE06 single point, 4 runs (154 atoms): 626 to 1,275 s each on 16 vCPUs (AMD EPYC)."]}